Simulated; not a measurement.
{"formula": "CaIn2TiO6", "space_group": "R3", "property": "band gap under pressure", "method": {"name": "r²SCAN, from cells of slightly less and more volume with the shape and atoms relaxed, at 0 K", "program": "dft", "known_error": "In our tests of r²SCAN on nine mostly stiff crystals without moments, the gap's dE/d ln V was on average 1.0 eV from the measured one and its dE/dP 7 meV per GPa, though a soft crystal's error per GPa can be many times that."}, "notes": ["The remaining notes are on the crystal's structure and ground state.", "In a wide-gap oxide of Ti, V, Nb, Ta, Mo or W, the gap in r²SCAN is typically 0 to 15% below the measured edge of absorption, by our tests."], "values": {"gap_slope_with_pressure_meV_per_GPa": 35.3, "gap_slope_with_log_volume_eV": -5.72, "least_direct_gap_slope_with_log_volume_eV": -5.76, "hydrostatic_bulk_modulus_GPa": 162}, "structure": {"cell": {"a": 5.449, "c": 14.524}, "sites": [["Ca", "3a", 0, 0, 0], ["In", "3a", 0, 0, 0.2178], ["In", "3a", 0, 0, 0.7209], ["Ti", "3a", 0, 0, 0.5118], ["O", "9b", 0.0282, 0.338, 0.1181], ["O", "9b", 0.0676, 0.6858, 0.2745]], "relaxed_in": "r²SCAN", "starting_structure": "a calculated one from the Alexandria database"}, "ground_state": {"method": "r²SCAN", "program": "dft", "energy_above_hull_meV_per_atom": 95, "band_gap_eV": 3.37, "magnetic_order": "none"}, "notes_on_the_results": {"notes": ["With 2% less and more volume (steps of 0.02 in ln V), and the shape and atoms relaxed, the pressure changes by +3.37 and −3.10 GPa, which is a bulk modulus of 162 GPa. Each 1% of volume changes a by 0.26% and c by 0.47%.", "The r²SCAN gap changes by +112 meV when squeezed and by −117 meV when stretched, so dE/d ln V is −5.72 eV and dE/dP is 35.3 meV per GPa.", "The least direct gap changes by +112 meV when squeezed and by −118 meV when stretched, so its dE/d ln V is −5.76 eV and its dE/dP is 35.6 meV per GPa."]}, "run_times": {"this_property": ["r²SCAN relaxation in a fixed cell, 5 runs (10 atoms, 7×7×7 k-mesh): from 8 s (2 steps) to 13 s (5 steps) on 16 vCPUs (AMD EPYC), summing to 53 s.", "r²SCAN single point with band energies, 3 runs (10 atoms, bands at 54 k-points): from 9 s to 10 s (both of those: 98 k-points) on 4 vCPUs (AMD EPYC), summing to 28 s.", "Together these used 16 vCPU-minutes."]}}